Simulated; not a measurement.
{"material": "amorphous SiO₂/largely crystalline HfO₂ with an oxide layer of 75% Ca and 25% Ra", "family": "dipole layers between amorphous silica and largely crystalline hafnia", "design": {"dopant": "Ca", "codopant": "Ra", "share": 25}, "added_cations_1e14_per_cm2": {"Ca": 5.44, "Ra": 1.81}, "method": "Learned potentials made this structure. NEP89 quenched the two films, and PET-MAD relaxed them, and then, with every mass set to 25 u, melted the middle of the stack at 5000 K, held it at 3200 K for 4.5 ps, cooled it to 1400 K in 9 ps and then to 100 K, and relaxed it. r²SCAN at 500 eV (PAW, Γ point, dipole correction) then relaxed it for up to 12 steps, towards 0.12 eV/Å. Atoms tagged 0 stayed where the potentials put them, and those tagged 2 moved as one body. The undoped stacks' and crystalline oxides' values were calculated beforehand in the DFT code, with the same PAW files. A threshold shift is the vacuum step of a blank, which is the same stack with a layer of HfO₂, less this stack's.", "check_against_measurements": "This method missed its check: for six elements, differences between mean shifts were 0.32 V off, where 0.25 was allowed and predicting no change gives 0.44. That supports a large change's direction, and not its size. The other quantities are unchecked. No measured shift was compared for Ca. No measured shift was compared for Ra.", "limits": "There is no silicon channel, gate metal or fixed charge, and the layer was put at the interface by hand. The potentials have no explicit long-range electrostatics. PET-MAD's energies favour large dipoles more than r²SCAN's do, so it probably exaggerates differences between layers. The slab's free faces can set its gap. The melt's height is fixed by an assumed volume for each oxide, which the added thickness mostly repeats.", "note": "This is one small glass. Its step scatters from glass to glass by 0.6 to 1.2 V, depending on the layer, so only the mean of many is a prediction. A state's shares are as the DFT code divides it among the atoms, and another division would give other shares.", "zero_of_the_shifts": "The blank only adds HfO₂ to HfO₂, which should shift nothing, yet its vacuum step lies 0.26 ± 0.05 V from that of the stack with no layer, for an unknown cause. So the zero of these shifts is unsure by about that much, and those from the blank were mostly more negative than the measured ones.", "threshold_shift_of_all_cells_V": {"mean": -1.107, "standard_error": 0.083, "cells": 127, "mean_from_the_stack_with_no_layer": -0.846}, "r2SCAN": {"vacuum_step_hafnia_less_silica_eV": -0.918, "slab_gap_eV": 4.229, "highest_filled_state_shares": {"O": 0.96, "Si": 0.02, "Hf": 0.02, "Ca": 0.01, "Ra": 0.0}, "lowest_empty_state_shares": {"O": 0.58, "Si": 0.1, "Hf": 0.11, "Ca": 0.16, "Ra": 0.05}, "threshold_shift_V": -0.057, "largest_force_left_eV_per_angstrom": 0.081, "dopants": {"Ca": {"effective_coordination_number": 4.54, "oxygen_bond_angstrom": 2.34, "share_of_its_oxygens_on_Si": 0.85, "share_of_its_oxygens_on_Hf": 0.35}, "Ra": {"effective_coordination_number": 5.64, "oxygen_bond_angstrom": 2.845, "share_of_its_oxygens_on_Si": 0.43, "share_of_its_oxygens_on_Hf": 0.64}}, "Si_O_Si_bridges": 39, "oxygens_on_one_Si": 18, "O_O_bonds": 0}, "structure_from_the_learned_potentials": {"cell_angstrom": [10.5, 10.5, 29.0], "elements": "O O O O O O Si O Si Si Si O O O O O Si Si Si O O O O O O Si Si Si O O O Si O O O O Si O O O O Si O O O O Si Si O O Si Si O O Si O O O O O Si Si Si Si O O O Si O O O Si O O Hf O O Hf O Hf O O O Hf O Hf O O O O Hf O Hf Hf Hf Hf O O O O O O Hf O O O Hf O Hf O O O O Hf O O Hf Hf O O O Hf O O Hf O Hf O O O Hf Hf O O O Hf Hf O O O O Hf O O Ca Ra O Ca Ra O O Ca O O O O Ca Ca Ca O", "tags": "1011100110110100010100100110001000010111100100001000111100111110010101012111221222212211122121112112112221111211222212122112211221112212211122211111111111111111", "positions_angstrom": [[8.036, 2.397, 10.121], [5.072, 6.774, 6.517], [6.356, 5.4, 9.388], [2.816, 2.309, 13.173], [2.189, 6.438, 12.238], [7.881, 7.636, 6.18], [1.552, 8.604, 6.522], [5.54, 8.946, 10.541], [4.691, 5.251, 9.618], [4.148, 9.952, 6.355], [8.034, 9.993, 15.676], [2.803, 8.608, 10.717], [2.979, 3.093, 6.424], [1.012, 0.228, 12.914], [3.766, 5.393, 8.246], [9.77, 1.144, 8.611], [4.413, 2.364, 6.656], [7.793, 0.059, 12.873], [8.202, 1.289, 9.015], [4.379, 3.995, 10.551], [1.189, 4.68, 8.006], [5.832, 3.13, 6.348], [8.431, 0.531, 14.383], [2.469, 7.542, 7.387], [9.342, 5.638, 5.458], [2.545, 6.993, 10.787], [4.101, 9.554, 11.098], [9.357, 4.074, 5.905], [6.7, 7.83, 8.371], [0.802, 9.751, 7.386], [1.324, 6.478, 9.807], [0.252, 5.694, 8.867], [4.373, 0.968, 5.807], [9.897, 6.681, 7.866], [2.63, 5.498, 5.924], [7.541, 5.043, 11.625], [3.447, 0.871, 8.809], [0.528, 2.037, 11.494], [0.565, 10.124, 10.163], [7.789, 3.353, 14.681], [7.32, 9.071, 13.092], [7.42, 2.819, 6.627], [1.883, 1.278, 8.625], [10.144, 5.329, 13.533], [0.444, 3.66, 5.817], [4.423, 2.023, 8.244], [1.805, 4.212, 6.549], [0.62, 0.262, 8.625], [6.656, 1.121, 12.491], [3.784, 10.035, 7.947], [9.432, 7.019, 6.326], [6.34, 7.835, 6.794], [5.444, 3.566, 13.388], [9.39, 5.297, 9.839], [6.94, 8.734, 9.709], [4.11, 6.513, 10.497], [8.34, 2.939, 5.219], [7.462, 1.465, 7.561], [0.287, 2.806, 13.913], [3.822, 0.504, 10.355], [6.4, 4.15, 14.553], [7.74, 5.837, 10.245], [0.468, 4.402, 14.51], [3.541, 6.37, 6.972], [8.438, 3.956, 7.303], [7.649, 10.184, 9.441], [2.795, 9.296, 5.649], [1.322, 1.875, 12.984], [5.598, 9.187, 6.229], [9.08, 0.171, 11.847], [0.24, 7.899, 5.783], [0.105, 0.399, 11.495], [7.873, 2.954, 21.763], [3.511, 4.635, 20.107], [2.853, 6.486, 19.588], [6.594, 0.139, 18.72], [7.872, 9.955, 21.763], [4.034, 1.201, 22.26], [8.615, 2.836, 17.644], [1.368, 6.45, 23.355], [7.916, 1.203, 23.72], [10.4, 6.452, 21.961], [10.4, 2.951, 21.963], [8.61, 3.26, 19.581], [2.663, 4.7, 23.731], [1.369, 2.95, 23.355], [1.637, 8.299, 19.22], [3.901, 9.76, 17.822], [9.735, 9.602, 18.405], [7.916, 4.702, 23.718], [6.623, 2.949, 23.35], [3.981, 8.127, 20.139], [9.286, 4.701, 22.247], [2.172, 2.753, 19.657], [4.824, 6.028, 16.002], [8.083, 9.736, 19.674], [0.222, 1.2, 23.776], [2.575, 3.425, 17.853], [8.516, 0.615, 16.775], [5.476, 1.199, 23.781], [0.392, 1.579, 16.414], [6.77, 8.154, 19.248], [1.369, 9.949, 23.356], [0.222, 4.701, 23.777], [2.622, 6.454, 21.774], [9.264, 4.97, 20.22], [1.536, 5.007, 17.082], [10.26, 4.264, 15.991], [9.154, 2.291, 15.755], [10.399, 9.95, 21.964], [0.207, 2.922, 19.21], [8.927, 1.178, 20.023], [5.147, 9.95, 21.968], [6.623, 6.449, 23.349], [2.663, 1.203, 23.732], [5.476, 8.199, 23.781], [5.737, 9.124, 17.66], [9.286, 1.2, 22.248], [3.737, 1.315, 20.096], [2.621, 2.955, 21.772], [7.874, 6.454, 21.762], [7.733, 6.338, 19.593], [6.665, 5.77, 14.559], [2.664, 8.202, 23.729], [4.035, 8.2, 22.258], [9.166, 7.958, 20.162], [10.438, 7.647, 18.286], [5.476, 4.7, 23.78], [7.915, 8.202, 23.717], [8.803, 8.613, 15.7], [2.922, 9.868, 19.55], [10.258, 1.084, 18.183], [0.222, 8.199, 23.778], [5.147, 2.95, 21.968], [6.94, 4.475, 19.274], [6.623, 9.949, 23.35], [9.287, 8.2, 22.247], [8.79, 6.498, 17.944], [1.514, 0.763, 19.089], [5.94, 7.284, 16.884], [5.147, 6.449, 21.966], [4.034, 4.7, 22.259], [2.621, 9.956, 21.773], [3.326, 6.07, 17.45], [8.712, 6.408, 15.635], [1.849, 8.013, 14.239], [5.452, 4.064, 15.938], [5.997, 7.429, 12.913], [5.427, 2.589, 18.194], [4.178, 9.671, 12.692], [7.733, 7.483, 10.515], [4.793, 1.106, 13.671], [1.063, 5.816, 18.885], [0.657, 6.925, 16.53], [6.399, 9.953, 15.911], [1.994, 4.791, 14.921], [6.249, 3.025, 11.262], [3.469, 4.588, 12.833], [9.449, 3.896, 11.755], [4.152, 6.742, 14.332]]}, "structure_after_r2SCAN": {"cell_angstrom": [10.5, 10.5, 29.0], "elements": "O O O O O O Si O Si Si Si O O O O O Si Si Si O O O O O O Si Si Si O O O Si O O O O Si O O O O Si O O O O Si Si O O Si Si O O Si O O O O O Si Si Si Si O O O Si O O O Si O O Hf O O Hf O Hf O O O Hf O Hf O O O O Hf O Hf Hf Hf Hf O O O O O O Hf O O O Hf O Hf O O O O Hf O O Hf Hf O O O Hf O O Hf O Hf O O O Hf Hf O O O Hf Hf O O O O Hf O O Ca Ra O Ca Ra O O Ca O O O O Ca Ca Ca O", "tags": "1011100110110100010100100110001000010111100100001000111100111110010101012111221222212211122121112112112221111211222212122112211221112212211122211111111111111111", "positions_angstrom": [[8.05, 2.421, 10.09], [5.072, 6.774, 6.517], [6.386, 5.384, 9.368], [2.889, 2.312, 12.968], [2.246, 6.355, 12.184], [7.881, 7.636, 6.18], [1.552, 8.604, 6.522], [5.545, 8.944, 10.499], [4.72, 5.264, 9.602], [4.148, 9.952, 6.355], [8.445, 9.685, 15.439], [2.812, 8.589, 10.707], [2.979, 3.093, 6.424], [1.066, 0.206, 12.805], [3.766, 5.393, 8.246], [9.77, 1.144, 8.611], [4.413, 2.364, 6.656], [7.836, 0.032, 12.753], [8.202, 1.289, 9.015], [4.395, 4.016, 10.535], [1.189, 4.68, 8.006], [5.832, 3.13, 6.348], [8.558, 0.404, 14.238], [2.469, 7.542, 7.387], [9.342, 5.638, 5.458], [2.575, 6.97, 10.759], [4.114, 9.524, 11.083], [9.357, 4.074, 5.905], [6.7, 7.83, 8.371], [0.802, 9.751, 7.386], [1.334, 6.499, 9.776], [0.252, 5.694, 8.867], [4.373, 0.968, 5.807], [9.897, 6.681, 7.866], [2.63, 5.498, 5.924], [7.571, 5.028, 11.61], [3.447, 0.871, 8.809], [0.575, 2.015, 11.363], [0.588, 10.057, 10.112], [8.034, 3.212, 14.511], [7.391, 9.034, 12.905], [7.42, 2.819, 6.627], [1.883, 1.278, 8.625], [10.305, 5.288, 13.594], [0.444, 3.66, 5.817], [4.423, 2.023, 8.244], [1.805, 4.212, 6.549], [0.62, 0.262, 8.625], [6.697, 1.097, 12.417], [3.784, 10.035, 7.947], [9.432, 7.019, 6.326], [6.34, 7.835, 6.794], [5.576, 3.483, 13.317], [9.406, 5.284, 9.832], [6.958, 8.726, 9.71], [4.152, 6.543, 10.445], [8.34, 2.939, 5.219], [7.462, 1.465, 7.561], [0.375, 2.742, 13.777], [3.83, 0.49, 10.35], [6.616, 3.991, 14.452], [7.77, 5.823, 10.232], [0.635, 4.276, 14.485], [3.541, 6.37, 6.972], [8.438, 3.956, 7.303], [7.652, 10.184, 9.426], [2.795, 9.296, 5.649], [1.405, 1.843, 12.823], [5.598, 9.187, 6.229], [9.107, 0.205, 11.72], [0.24, 7.899, 5.783], [0.14, 0.385, 11.415], [8.29, 2.628, 21.616], [3.928, 4.31, 19.966], [3.257, 6.165, 19.449], [7.061, -0.15, 18.58], [8.29, 9.629, 21.617], [4.452, 0.874, 22.114], [8.874, 2.446, 17.511], [1.786, 6.123, 23.209], [8.334, 0.876, 23.574], [10.818, 6.125, 21.815], [10.817, 2.625, 21.817], [8.993, 2.932, 19.442], [3.081, 4.374, 23.585], [1.787, 2.623, 23.209], [2.049, 7.992, 19.103], [4.334, 9.541, 17.719], [10.148, 9.272, 18.231], [8.334, 4.376, 23.572], [7.041, 2.623, 23.204], [4.398, 7.816, 19.979], [9.704, 4.374, 22.101], [2.539, 2.427, 19.514], [5.058, 5.804, 15.92], [8.527, 9.433, 19.536], [0.64, 0.874, 23.63], [2.952, 3.105, 17.723], [9.016, 0.242, 16.549], [5.894, 0.873, 23.635], [0.713, 1.442, 16.2], [7.189, 7.869, 19.188], [1.787, 9.623, 23.21], [0.64, 4.375, 23.631], [3.04, 6.127, 21.628], [9.651, 4.647, 20.065], [1.815, 4.668, 17.027], [10.454, 4.051, 15.957], [9.397, 2.054, 15.603], [10.816, 9.623, 21.818], [0.576, 2.633, 18.988], [9.39, 0.853, 19.884], [5.565, 9.624, 21.822], [7.04, 6.122, 23.203], [3.081, 0.877, 23.586], [5.893, 7.872, 23.634], [6.147, 8.812, 17.618], [9.704, 0.874, 22.102], [4.106, 0.997, 19.962], [3.039, 2.628, 21.626], [8.291, 6.127, 21.616], [8.097, 6.009, 19.466], [6.855, 5.617, 14.485], [3.082, 7.876, 23.583], [4.453, 7.873, 22.112], [9.587, 7.63, 20.034], [10.833, 7.307, 18.253], [5.894, 4.373, 23.634], [8.333, 7.875, 23.571], [9.325, 8.382, 15.206], [3.305, 9.572, 19.41], [10.636, 0.784, 17.96], [0.639, 7.872, 23.631], [5.565, 2.623, 21.822], [7.329, 4.157, 19.16], [7.041, 9.622, 23.204], [9.704, 7.873, 22.101], [9.121, 6.24, 17.811], [1.907, 0.461, 18.856], [6.225, 6.932, 16.914], [5.565, 6.123, 21.82], [4.452, 4.373, 22.113], [3.039, 9.63, 21.627], [3.606, 5.745, 17.37], [8.931, 6.185, 15.534], [1.718, 7.914, 14.206], [5.715, 3.843, 15.852], [6.042, 7.408, 12.969], [5.751, 2.296, 18.077], [4.228, 9.636, 12.672], [7.768, 7.467, 10.478], [4.779, 1.142, 13.5], [1.426, 5.489, 18.839], [1.001, 6.615, 16.489], [6.877, 9.453, 15.847], [2.186, 4.551, 14.85], [6.255, 3.009, 11.181], [3.583, 4.624, 12.832], [9.445, 3.869, 11.843], [4.302, 6.593, 14.321]]}, "run_times": ["melt and quench of 2 cells with the learned potential PET-MAD, 64 runs (160 atoms): 3,443 to 6,582 s each on 4 vCPUs (AMD EPYC, Intel Xeon).", "r²SCAN relaxation, 127 runs (160 atoms): 231 to 2,718 s each on 16 vCPUs (AMD EPYC, Intel Xeon).", "HSE06 single point, 4 runs (160 atoms): 812 to 946 s each on 16 vCPUs (Intel Xeon)."]}